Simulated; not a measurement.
{"formula": "Sr2Au2SbP", "space_group": "P-6m2", "property": "band gap", "method": {"name": "HSE06, without phonons or spin–orbit coupling, but for the values that name the coupling", "program": "dft", "known_error": "In our tests HSE06 closed several narrow gaps, of up to 0.3 eV, and an optical one of 0.75 eV. A zero can also be false where the real crystal has a lower symmetry."}, "structure": {"cell": {"a": 4.538, "c": 8.534}, "sites": [["Sr", "2g", 0, 0, 0.2364], ["Au", "1c", "1/3", "2/3", 0], ["Au", "1f", "2/3", "1/3", 0.5], ["Sb", "1d", "1/3", "2/3", 0.5], ["P", "1e", "2/3", "1/3", 0]], "relaxed_in": "r²SCAN+rVV10", "starting_structure": "a calculated one from the Open Quantum Materials Database"}, "values": {"band_gap_eV": 0.0, "band_gap_with_spin_orbit_eV": 0.0}, "ground_state": {"method": "r²SCAN+rVV10", "program": "dft", "energy_above_hull_meV_per_atom": 48, "band_gap_eV": 0.0, "band_gap_with_spin_orbit_eV": 0.0, "magnetic_order": "none"}, "notes_on_the_results": {"notes": ["The valence and conduction bands overlap, by at least 0.28 eV.", "When HSE06 is made self-consistent with spin–orbit coupling, any gap is still under 0.05 eV."]}, "run_times": {"this_property": ["HSE06 single point with band energies (6 atoms, 144 k-points, bands at 7 k-points): 37 s on 16 vCPUs (AMD EPYC).", "HSE06+SOC single point with band energies (6 atoms, 144 k-points, bands at 1 k-point): 2.2 min on 16 vCPUs (AMD EPYC).", "Together these used 46 vCPU-minutes."]}}